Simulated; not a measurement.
{"formula": "Ba2ThS6", "space_group": "P4_2/nmc", "property": "phonon spectrum", "method": {"name": "harmonic phonons by finite displacements in r²SCAN+rVV10", "program": "The DFT code for the forces and phonopy 4.13 for the interpolation, with our own scripts for the force constants and sums", "known_error": "In our tests of r²SCAN on insulators without moments, the highest optical frequency at Γ, without any longitudinal shift, was typically 1.3% from the measured one (91 crystals) and the entropy at 298 K 1.2% (62), with nine in ten within about 6 and 4%, but one soft polar mode was 30% too low."}, "notes": ["The force constants are from frozen waves at 6 distinct wavevectors, on a superlattice that is at least 10 Å across.", "The LO–TO splitting is from Born charges and ε∞ found by perturbation theory with r²SCAN.", "The sums over the modes are given whether or not the crystal survives to each temperature, and leave out anharmonicity and thermal expansion.", "An instability between the calculated wavevectors could be missed, as could a weak one to a uniform strain.", "The Debye temperature is that of a Debye spectrum with the same mean frequency, and can lie far from the usual one, which rests on the sound waves.", "The dispersion's lines are in the reciprocal axes of the conventional cell, and run from Γ up to the wave that doubles the primitive cell. A point with * is interpolated, which is least sure for the lowest branches, and can make a real mode imaginary. At ζ = 0 the longitudinal modes have their shift for that direction.", "The vibrations are calculated without spin–orbit coupling, which can shift them with such heavy atoms.", "The remaining notes are on the crystal's structure and ground state.", "The gap in r²SCAN+rVV10 is typically 20 to 30% too narrow, by our tests."], "caution": "Some of these results are doubtful; see the notes after them.", "structure": {"origin_choice": 2, "cell": {"a": 5.499, "c": 16.002}, "sites": [["Ba", "4c", 0.75, 0.25, 0.1132], ["Th", "2a", 0.75, 0.25, 0.75], ["S", "4d", 0.25, 0.25, 0.2233], ["S", "8g", 0.25, 0.5599, 0.4185]], "relaxed_in": "r²SCAN+rVV10", "starting_structure": "a measured one from the Crystallography Open Database"}, "values": {"has_imaginary_modes": null, "highest_frequency_cm-1": 502, "optical_frequencies_at_gamma_cm-1": [24, 24, 47, 47, 58, 58, 66, 77, 79, 79, 84, 84, 86, 89, 90, 100, 100, 108, 108, 136, 136, 136, 136, 151, 151, 160, 160, 166, 166, 172, 173, 173, 174, 174, 185, 192, 192, 194, 199, 199, 223, 231, 238, 292, 292, 292, 292, 498, 499, 500, 500], "frequencies_at_zone_boundary_cm-1": {"Z": [4, 4, 21, 21, 42, 42, 50, 50, 56, 56, 79, 79, 81, 81, 84, 84, 100, 100, 100, 100, 108, 108, 136, 136, 137, 137, 151, 151, 160, 160, 166, 166, 173, 173, 174, 174, 185, 185, 192, 192, 199, 199, 226, 226, 244, 244, 292, 292, 292, 292, 500, 500, 500, 500], "M": [33, 33, 52, 52, 57, 57, 72, 72, 77, 77, 83, 83, 89, 89, 110, 110, 114, 114, 114, 114, 132, 132, 134, 134, 143, 143, 148, 148, 173, 173, 174, 174, 176, 176, 183, 183, 187, 187, 196, 196, 196, 196, 215, 215, 216, 216, 304, 304, 370, 370, 501, 501, 502, 502], "A": [42, 42, 54, 54, 54, 54, 68, 68, 75, 75, 75, 75, 101, 101, 106, 106, 114, 114, 114, 114, 133, 133, 133, 133, 146, 146, 146, 146, 173, 173, 175, 175, 175, 175, 181, 181, 190, 190, 196, 196, 196, 196, 211, 211, 220, 220, 304, 304, 370, 370, 501, 501, 502, 502], "X": [49, 49, 60, 60, 65, 65, 70, 70, 72, 72, 75, 75, 93, 93, 98, 98, 106, 106, 107, 107, 124, 124, 134, 134, 139, 139, 147, 147, 164, 164, 174, 174, 174, 174, 182, 182, 186, 186, 196, 196, 205, 205, 212, 212, 215, 215, 292, 292, 353, 353, 498, 498, 501, 501], "R": [57, 57, 60, 60, 63, 63, 65, 65, 69, 69, 78, 78, 91, 91, 100, 100, 106, 106, 106, 106, 125, 125, 134, 134, 139, 139, 147, 147, 164, 164, 174, 174, 174, 174, 182, 182, 187, 187, 196, 196, 205, 205, 208, 208, 218, 218, 292, 292, 353, 353, 498, 498, 501, 501]}, "dispersion_cm-1": {"(ζ, 0, 0)": {"ζ = 0": [0, 0, 0, 24, 24, 47, 47, 58, 58, 66, 77, 79, 79, 84, 84, 86, 89, 90, 100, 100, 108, 111, 136, 136, 137, 146, 151, 160, 160, 166, 166, 169, 172, 173, 173, 174, 185, 189, 192, 192, 194, 199, 199, 223, 231, 238, 292, 292, 292, 336, 498, 499, 500, 500], "ζ = 1/4*": [28, 38, 44, 53, 54, 60, 62, 62, 67, 71, 77, 78, 82, 84, 89, 91, 99, 101, 107, 108, 113, 117, 134, 137, 139, 145, 148, 152, 158, 162, 163, 170, 171, 176, 178, 184, 187, 192, 193, 195, 197, 200, 203, 209, 220, 228, 292, 292, 333, 346, 498, 499, 500, 500], "ζ = 1/2": [49, 49, 60, 60, 65, 65, 70, 70, 72, 72, 75, 75, 93, 93, 98, 98, 106, 106, 107, 107, 124, 124, 134, 134, 139, 139, 147, 147, 164, 164, 174, 174, 174, 174, 182, 182, 186, 186, 196, 196, 205, 205, 212, 212, 215, 215, 292, 292, 353, 353, 498, 498, 501, 501]}, "(ζ, ζ, 0)": {"ζ = 0": [0, 0, 0, 24, 24, 47, 47, 58, 58, 66, 77, 79, 79, 84, 84, 86, 89, 90, 100, 100, 108, 111, 136, 136, 137, 146, 151, 160, 160, 166, 166, 169, 172, 173, 173, 174, 185, 189, 192, 192, 194, 199, 199, 223, 231, 238, 292, 292, 292, 336, 498, 499, 500, 500], "ζ = 1/4*": [34, 45, 54, 56, 58, 62, 65, 67, 71, 76, 81, 87, 91, 93, 99, 100, 105, 108, 114, 115, 115, 122, 125, 126, 138, 143, 144, 145, 162, 168, 170, 171, 174, 174, 184, 184, 185, 187, 195, 195, 199, 199, 207, 209, 219, 223, 298, 298, 347, 352, 499, 500, 500, 500], "ζ = 1/2": [33, 33, 52, 52, 57, 57, 72, 72, 77, 77, 83, 83, 89, 89, 110, 110, 114, 114, 114, 114, 132, 132, 134, 134, 143, 143, 148, 148, 173, 173, 174, 174, 176, 176, 183, 183, 187, 187, 196, 196, 196, 196, 215, 215, 216, 216, 304, 304, 370, 370, 501, 501, 502, 502]}, "(0, 0, ζ)": {"ζ = 0": [0, 0, 0, 24, 24, 47, 47, 58, 58, 66, 77, 79, 79, 84, 84, 86, 90, 100, 100, 103, 108, 108, 136, 136, 137, 137, 151, 151, 160, 160, 166, 166, 173, 173, 174, 174, 184, 185, 192, 192, 199, 199, 223, 231, 238, 248, 292, 292, 292, 292, 499, 500, 500, 500], "ζ = 1/4*": [3, 3, 22, 22, 22, 49, 49, 57, 57, 59, 76, 79, 79, 85, 85, 87, 93, 100, 100, 102, 108, 108, 136, 136, 137, 137, 151, 151, 160, 160, 166, 166, 173, 173, 174, 174, 184, 185, 192, 192, 199, 199, 224, 229, 240, 247, 292, 292, 292, 292, 499, 500, 500, 500], "ζ = 1/2": [4, 4, 21, 21, 42, 42, 50, 50, 56, 56, 79, 79, 81, 81, 84, 84, 100, 100, 100, 100, 108, 108, 136, 136, 137, 137, 151, 151, 160, 160, 166, 166, 173, 173, 174, 174, 185, 185, 192, 192, 199, 199, 226, 226, 244, 244, 292, 292, 292, 292, 500, 500, 500, 500]}}, "density_of_states": {"bin_width_cm-1": 40, "percent_of_modes": [2, 19, 17, 14, 24, 9, 0, 4, 3, 1, 0, 0, 7]}, "mean_frequency_cm-1": 173, "mean_frequency_by_element_cm-1": {"Ba": 81, "Th": 111, "S": 213}, "debye_temperature_of_the_mean_frequency_K": 331, "widest_gap_cm-1": 127, "branch_groups": [{"branches": 46, "range_cm-1": [0, 248], "kinetic_energy_percent": {"S": 61, "Ba": 26, "Th": 13}}, {"branches": 4, "range_cm-1": [292, 370], "kinetic_energy_percent": {"S": 97}}, {"branches": 4, "range_cm-1": [497, 502], "kinetic_energy_percent": {"S": 100}}], "zero_point_energy_meV_per_atom": 32.1, "vibrational_free_energy_meV_per_atom": {"50 K": 31, "100 K": 27, "200 K": 5, "298 K": -26, "600 K": -166, "1000 K": -411}, "vibrational_entropy_J_per_K_mol_atoms": {"50 K": 4.8, "100 K": 13.4, "200 K": 26.5, "298 K": 35.5, "600 K": 52.2, "1000 K": 64.8}, "isochoric_heat_capacity_J_per_K_mol_atoms": {"50 K": 8.5, "100 K": 16.1, "200 K": 21.4, "298 K": 23.1, "600 K": 24.4, "1000 K": 24.8}, "isochoric_specific_heat_at_298_K_J_per_g_K": 0.298, "mean_on_site_force_constant_N_per_m": {"Ba": 62, "Th": 211, "S": 113}, "rms_displacement_along_one_axis_at_298_K_Å": null, "rms_displacement_along_one_axis_at_0_K_Å": null, "rms_displacement_by_axis_at_298_K_Å": null}, "ground_state": {"method": "r²SCAN+rVV10", "program": "dft", "energy_above_hull_meV_per_atom": 0, "magnetic_order": "none"}, "notes_on_the_results": {"notes": ["The mode of 4 cm⁻¹ at Z is within the calculation's noise of zero, and so might be imaginary.", "The optical frequencies at Γ are without the shift of the longitudinal modes, which takes none above the highest.", "The zone's boundary is listed only where a wave doubles the cell. The softest mode there has 36% of its kinetic energy on Ba, 35% on Th and 29% on S, and moves the atoms mostly perpendicular to c.", "A mode at Γ or on the zone's boundary is too soft, beside the calculation's noise, to be sure of its frequency or that it's real, so the displacements are unsettled and may be far off, and the sums at 50 to 200 K are less sure than the rest."]}, "run_times": {"this_property": ["r²SCAN+rVV10 single point (18 atoms, 64 k-points): 23 s on 4 vCPUs (AMD EPYC).", "r²SCAN+rVV10 single point, 41 runs: from 13 s (18 atoms, 64 k-points) to 33 s (36 atoms, 32 k-points) on 16 vCPUs (AMD EPYC), summing to 18 min.", "r²SCAN DFPT permittivity and Born charges with their ground state (18 atoms, 32 k-points, further k-points of its own for the field's response): 35 s on 16 vCPUs (AMD EPYC).", "phonopy, phonon spectrum and thermal properties from given force constants (18 atoms): 2 s on 4 vCPUs (AMD EPYC).", "phonopy, phonon density of states from given force constants (18 atoms): 1 s on 4 vCPUs (AMD EPYC).", "phonopy, phonon dispersion from given force constants (18 atoms): 1 s on 4 vCPUs (AMD EPYC).", "Together these used 4.9 vCPU-hours."]}}